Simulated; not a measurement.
{"formula": "Mn2P2O7", "space_group": "C2/m", "property": "surface energy and band edges", "of": {"face": "(1 1 0)", "termination": "2 O, with Mn at 0.33 Å beneath it as cut"}, "method": {"name": "r²SCAN+U (U = 1.7 eV on Mn) on a slab, with HSE06 for the band edges that are marked so", "program": "dft", "known_error": "Magnets with a gap are untested, and on ten faces of other crystals ionisation energies were on average 0.8 eV too low in r²SCAN and 0.4 eV off in HSE06, and up to 1.7 and 1.1 too low. No slab in those tests had a U."}, "notes": ["The slab was started in the crystal's magnetic order, and no other was tried at the face.", "The band edges are the crystal's own, and leave out the face's states in the gap.", "The moments are sizes, for each element's outermost atoms, however deep those lie. Each is within a sphere whose radius is about 0.4 of its atom's shortest bond, so a change in that bond at the face changes the value by that alone.", "The cut breaks 16.3 Mn–O (2.17 to 2.31 Å) bonds per nm², for the two new faces together.", "With a U, the d or f electrons at a face may have several states, and no other was sought.", "The slab is bare and stoichiometric. A learned potential (PET-OMat) chose its cut and starting positions, from which r²SCAN+U relaxed it, with its middle held. A reconstruction may have been missed.", "The remaining notes are on the crystal's structure and ground state.", "In our tests on oxides of divalent Mn or Ni, the gap in r²SCAN with a U was mostly too narrow, by up to 1.8 eV.", "r²SCAN+U can choose the wrong magnetic order, or give one to a crystal that really has none."], "caution": "Some of these results are doubtful; see the notes after them.", "structure": {"cell": {"a": 6.646, "b": 8.598, "c": 4.55, "beta": 102.63}, "sites": [["Mn", "4g", 0, 0.3086, 0], ["P", "4i", 0.2167, 0, 0.4089], ["O", "2c", 0, 0, 0.5], ["O", "4i", 0.3733, 0, 0.7078], ["O", "8j", 0.226, 0.1472, 0.2257]], "relaxed_in": "r²SCAN+U (U = 1.7 eV on Mn)", "starting_structure": "a calculated one from the Materials Project", "slab": {"atoms": 66, "thickness_A": 15.5, "surface_cell": {"a": 4.55, "b": 10.87, "gamma": 97.7}}}, "values": {"surface_energy_J_per_m2": 0.58, "ionisation_energy_eV": 6.35, "electron_affinity_eV": 2.06, "ionisation_energy_hse06_eV": 7.03, "electron_affinity_hse06_eV": 1.66, "gap_at_face_eV": 3.91, "empty_surface_states_below_conduction_bottom_eV": 0.38, "tensile_surface_stress_averaged_over_directions_N_per_m": 2.3, "outer_atoms_move_out_from_slab_middle_A": {"O": {"least": -0.11, "greatest": 0.11}}, "moment_within_spheres_of_topmost_atoms_μB": {"Mn": 4.14}, "their_moment_within_spheres_in_the_crystal_μB": {"Mn": 4.26}}, "ground_state": {"method": "r²SCAN+U", "program": "dft", "energy_above_hull_meV_per_atom": 0, "magnetic_order": "antiferromagnetic"}, "notes_on_the_results": {"notes": ["The surface energy isn't converged with thickness, or else the two slabs' spins or orbitals are in different states: a thinner slab gives 0.52 J/m²."]}, "run_times": {"this_property": ["The learned potential PET-OMat, first guess at the structure, which DFT may not use (22 atoms): 10 s on 4 vCPUs (AMD EPYC).", "The learned potential PET-OMat, screening and relaxations of candidate slabs, 4 runs: from 1.9 min (at most 96 atoms, 1 face) to 11 min (at most 200 atoms, 5 faces) on 16 vCPUs, summing to 24 min.", "r²SCAN+U relaxation in a fixed cell, 8 runs (spin-polarised, cell with vacuum): from 35 s (44 atoms, 8 k-points, 5 steps) to 2.4 min (110 atoms, 6 k-points, 8 steps) on 16 vCPUs (AMD EPYC), summing to 10 min.", "r²SCAN+U single point, 15 runs (spin-polarised): from 9 s (22 atoms, 60 k-points) to 85 s (110 atoms, 9 k-points, cell with vacuum) on 16 vCPUs (AMD EPYC), summing to 8.4 min.", "r²SCAN+U single point with band energies, 4 runs (spin-polarised, cell with vacuum): from 83 s (66 atoms, 10 k-points, bands at 22 k-points) to 3.1 min (110 atoms, 9 k-points, bands at 17 k-points) on 16 vCPUs (AMD EPYC), summing to 8.4 min.", "r²SCAN+U single point with band energies, 2 runs (22 atoms, bands at 1 k-point, spin-polarised): 19 s (24 k-points) and 25 s (45 k-points) on 4 vCPUs (AMD EPYC).", "HSE06 single point with band energies (22 atoms, 24 k-points, bands at 1 k-point, spin-polarised): 39 s on 16 vCPUs (AMD EPYC).", "HSE06 single point, 2 runs (44 atoms, 6 k-points, spin-polarised, cell with vacuum): 10 to 27 min each on 16 vCPUs (AMD EPYC).", "HSE06 single point, unfinished, 2 runs (66 atoms, 4 k-points, spin-polarised, cell with vacuum): 5.0 h each on 16 vCPUs (AMD EPYC).", "Together these used 184 vCPU-hours.", "These runs were for 4 cuts of its faces together."]}}